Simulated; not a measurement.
{"formula": "Y6ZnSi2", "space_group": "Immm", "property": "optical response and colour of a metal", "method": {"name": "r²SCAN", "program": "dft", "known_error": "In our tests on 21 metals, its reflectance near 633 nm missed the measured one by 4 percentage points in the median, but by 19 to 28 in copper, TiN and AuAl₂, and in an earlier test by 38 in VN."}, "notes": ["The spectrum is that of independent particles, without local fields or spin–orbit coupling. The free electrons' damping isn't calculated, but taken as 0.1 eV. The transitions between bands are smeared by 0.1 eV, and their lifetimes, which would smooth peaks and dips, are left out.", "A reflectance is a flat surface's at normal incidence, and the colour is that of its mirror reflection in daylight. They and ε are means over polarisations. The film is free-standing and has that mean ε, and the sunlight is AM1.5G. The sphere is far smaller than the wavelength, and a value for a range is a mean over photon energy.", "The lowest plasmon is taken as the first energy at which ε₁ rises through zero with an ε₂ under 2, or under 5 if that zero is sharp. The strongest peak of energy loss can lie far higher. Over 8 eV ε₁ often grazes zero, so the plasmon can be many eV wide, and another zero could have counted. Its energy hasn't been tested against measurement."], "structure": {"cell": {"a": 9.551, "b": 9.601, "c": 10.17}, "sites": [["Y", "8l", 0, 0.2985, 0.3248], ["Y", "8m", 0.1931, 0, 0.2498], ["Y", "8n", 0.1755, 0.2661, 0], ["Zn", "2a", 0, 0, 0], ["Zn", "2c", 0.5, 0.5, 0], ["Si", "4e", 0.3509, 0, 0], ["Si", "4j", 0.5, 0, 0.383]], "relaxed_in": "r²SCAN", "starting_structure": "a guess, made by putting other elements into a known structure and scaling its cell"}, "values": {"unscreened_plasma_energy_of_free_electrons_eV": 1.36, "least_unscreened_plasma_energy_over_polarisations_eV": 1.19, "polarisation_of_plasmon_and_onset": "along a", "lowest_plasmon_eV": 13.38, "interband_onset_eV": null, "reflectance_percent": {"450 nm": 48, "550 nm": 49, "633 nm": 49, "650 nm": 49}, "permittivity_at_633_nm": {"ε1": 2.2, "ε2": 17}, "interband_ε2": {"0.5 eV": 46, "0.75 eV": 44, "1 eV": 29, "1.25 eV": 25, "1.5 eV": 20, "2 eV": 16, "3 eV": 11, "5 eV": 6.7}, "colour_CIELAB": {"L*": 76, "a*": -1, "b*": 2, "C*": 2}, "sunlight_absorbed_by_an_opaque_piece_percent": 48, "daylight_through_a_10_nm_film_percent": 28, "width_of_hyperbolic_range_eV": 0.0, "absorption_of_a_small_sphere_in_water_um2_per_um3": {"400 to 700 nm": 18, "700 to 1350 nm": 6.1}, "mean_interband_ε2_from_800_to_2500_nm": 32}, "ground_state": {"method": "r²SCAN", "program": "dft", "energy_above_hull_meV_per_atom": 24, "magnetic_order": "none"}, "notes_on_the_results": {"notes": ["The free electrons' plasma energy is 1.36 eV (1.4 along a, 1.2 along b and 1.4 along c). The plasmon is given for light polarised along a, where the crystal conducts best. That polarisation's ε₁ first rises through zero at 1.45 eV, but with an ε₂ of 18 that is too damped to count as a plasmon. The lowest zero that is sharp, or has little loss, is the plasmon at 13.38 eV.", "For light polarised along a, the ε₂ of the transitions between bands is already over 1 at 0.3 eV, the lowest energy that is looked at, so no onset is given. A clear window, in which it stays under 1 just above the plasmon, is looked for only where the plasmon lies under 5 eV.", "At 633 nm, by axis, ε is −0.76 + 17i along a, 6.1 + 15i along b and 1.2 + 18i along c. Depending on the polarisation, it reflects 52% along a, 44% along b and 50% along c, a contrast of 7 points by the unrounded values.", "The absorption of a small sphere of it in water has no strong, clear peak between 0.5 and 5 eV, but rises to 61 μm² per μm³ by 5 eV. The sphere's plasmon needs ε₁ near −3.5 and a small ε₂.", "From 1.91 eV to 3.13 eV, ε₁ is negative for one polarisation and positive for another, and that is the widest of several such stretches. But to count as hyperbolic it has to be larger in size than ε₂ in both, and no such range is 0.05 eV wide. Within that stretch it comes nearest at 2.32 eV, where ε is 2.3 + 14i along a, 1.1 + 17i along b and −2.6 + 15i along c."]}, "run_times": {"this_property": ["r²SCAN single point with independent-particle optics (18 atoms, 5×5×5 k-mesh, 275 bands, k·p interpolation between the k-points): 59 s on 16 vCPUs (AMD EPYC)."]}}